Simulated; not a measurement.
{"formula": "CoSc2O4", "space_group": "Fd-3m", "property": "phonon spectrum", "method": {"name": "harmonic phonons by finite displacements in r²SCAN+U", "program": "The DFT code for the forces and phonopy 4.13 for the interpolation, with our own scripts for the force constants and sums", "known_error": "In our tests of r²SCAN on magnetic insulators, mostly with a U, the highest optical frequency at Γ, without any longitudinal shift, was typically 1% from the measured one and at worst 35% (17 crystals), and the entropy, which lacks the spins' part, up to 22% too low (4)."}, "notes": ["The force constants are from frozen waves at 5 distinct wavevectors, on a superlattice that is at least 12 Å across.", "Its magnetic state has less symmetry than its space group, as has any distortion that comes with it, which can split modes, and where it makes two kinds of one named point, the softer is listed.", "The LO–TO splitting is from Born charges and ε∞ found by perturbation theory with PBEsol+U, on the crystal as relaxed in PBEsol+U, with a U of 3.32 eV on Co, so the longitudinal modes and the highest frequency are less sure than the rest.", "The optical frequencies at Γ are without the shift of the longitudinal modes.", "The sums over the modes are given whether or not the crystal survives to each temperature, and leave out anharmonicity, thermal expansion and the spins' part.", "An instability between the calculated wavevectors could be missed, as could a weak one to a uniform strain.", "The Debye temperature is that of a Debye spectrum with the same mean frequency, and can lie far from the usual one, which rests on the sound waves.", "The dispersion's lines are in the reciprocal axes of the conventional cell, and run from Γ up to the wave that doubles the primitive cell. A point with * is interpolated, which is least sure for the lowest branches, and can make a real mode imaginary. At ζ = 0 the longitudinal modes have their shift for that direction. The moments make some equivalent directions unlike. Each line is only one of those, and its indices don't say which.", "The remaining notes are on the crystal's structure and ground state.", "In our tests on oxides, the gap in r²SCAN with a U missed measured ones by 0.5 eV on average, and was about as often too wide as too narrow.", "r²SCAN+U can choose the wrong magnetic order, or give one to a crystal that really has none."], "structure": {"origin_choice": 2, "cell": {"a": 8.747}, "sites": [["Co", "8a", 0.125, 0.125, 0.125], ["Sc", "16d", 0.5, 0.5, 0.5], ["O", "32e", 0.2592, 0.2592, 0.2592]], "relaxed_in": "r²SCAN+U (U = 2.3 eV on Co)", "starting_structure": "a calculated one from the Open Quantum Materials Database"}, "values": {"has_imaginary_modes": false, "highest_frequency_cm-1": 662, "optical_frequencies_at_gamma_cm-1": [117, 117, 117, 185, 186, 186, 198, 198, 198, 269, 269, 336, 336, 336, 362, 362, 362, 370, 370, 370, 378, 378, 378, 384, 384, 438, 438, 438, 451, 451, 484, 484, 484, 519, 562, 562, 562, 583, 635], "highest_longitudinal_frequency_at_gamma_cm-1": 658, "frequencies_at_zone_boundary_cm-1": {"L": [97, 97, 107, 135, 135, 168, 177, 177, 194, 236, 236, 254, 263, 263, 325, 338, 338, 348, 356, 356, 371, 371, 384, 394, 394, 395, 395, 419, 419, 453, 456, 456, 466, 481, 481, 483, 547, 547, 579, 588, 634, 662], "X": [118, 118, 132, 133, 173, 173, 176, 177, 211, 211, 263, 263, 276, 276, 292, 292, 344, 344, 371, 371, 388, 388, 393, 393, 400, 400, 409, 409, 416, 416, 456, 456, 470, 470, 497, 497, 551, 551, 595, 595, 614, 614]}, "dispersion_cm-1": {"(ζ, 0, 0)": {"ζ = 0": [0, 0, 0, 117, 117, 117, 185, 186, 186, 198, 198, 200, 269, 269, 336, 336, 362, 362, 362, 370, 370, 370, 378, 378, 378, 384, 385, 438, 438, 438, 443, 451, 451, 483, 484, 519, 562, 562, 562, 583, 635, 658], "ζ = 1/2*": [83, 83, 128, 129, 139, 153, 168, 180, 181, 206, 217, 217, 252, 288, 339, 339, 352, 352, 366, 372, 372, 372, 380, 388, 388, 393, 393, 421, 442, 444, 444, 460, 465, 474, 474, 481, 560, 561, 575, 595, 628, 644], "ζ = 1": [118, 118, 132, 133, 173, 173, 176, 177, 211, 211, 263, 263, 276, 276, 292, 292, 344, 344, 371, 371, 388, 388, 393, 393, 400, 400, 409, 409, 416, 416, 456, 456, 470, 470, 497, 497, 551, 551, 595, 595, 614, 614]}, "(ζ, ζ, 0)": {"ζ = 0": [0, 0, 0, 117, 117, 117, 185, 186, 186, 198, 198, 200, 269, 269, 336, 336, 362, 362, 362, 370, 370, 370, 378, 378, 378, 384, 385, 438, 438, 438, 443, 451, 451, 483, 484, 519, 562, 562, 562, 583, 635, 658], "ζ = 1/2*": [91, 119, 134, 135, 149, 164, 172, 179, 198, 201, 219, 241, 258, 285, 332, 339, 350, 357, 360, 366, 368, 375, 376, 386, 391, 399, 400, 415, 426, 445, 446, 463, 470, 473, 481, 482, 549, 554, 577, 603, 625, 647], "ζ = 1": [118, 118, 132, 133, 173, 173, 176, 177, 211, 211, 263, 263, 276, 276, 292, 292, 344, 344, 371, 371, 388, 388, 393, 393, 400, 400, 409, 409, 416, 416, 456, 456, 470, 470, 497, 497, 551, 551, 595, 595, 614, 614]}, "(ζ, ζ, ζ)": {"ζ = 0": [0, 0, 0, 117, 117, 117, 185, 186, 186, 198, 198, 200, 269, 269, 336, 336, 362, 362, 362, 370, 370, 370, 378, 378, 378, 384, 385, 438, 438, 438, 443, 451, 451, 483, 484, 519, 562, 562, 562, 583, 635, 658], "ζ = 1/4*": [63, 63, 112, 131, 138, 138, 178, 179, 179, 205, 205, 218, 272, 272, 338, 338, 354, 360, 360, 363, 372, 372, 379, 384, 384, 390, 390, 426, 426, 451, 454, 459, 459, 476, 476, 486, 557, 557, 573, 593, 632, 660], "ζ = 1/2": [97, 97, 107, 135, 135, 168, 177, 177, 194, 236, 236, 254, 263, 263, 325, 338, 338, 348, 356, 356, 371, 371, 384, 394, 394, 395, 395, 419, 419, 453, 456, 456, 466, 481, 481, 483, 547, 547, 579, 588, 634, 662]}}, "density_of_states": {"bin_width_cm-1": 40, "percent_of_modes": [0, 1, 4, 8, 10, 5, 6, 2, 9, 18, 8, 12, 4, 4, 4, 5, 1]}, "mean_frequency_cm-1": 357, "mean_frequency_by_element_cm-1": {"Co": 190, "Sc": 293, "O": 431}, "debye_temperature_of_the_mean_frequency_K": 685, "widest_gap_cm-1": 27, "branch_groups": [{"branches": 36, "range_cm-1": [0, 519], "kinetic_energy_percent": {"O": 52, "Sc": 32, "Co": 16}}, {"branches": 6, "range_cm-1": [546, 662], "kinetic_energy_percent": {"O": 88, "Sc": 11}}], "zero_point_energy_meV_per_atom": 66.4, "vibrational_free_energy_meV_per_atom": {"50 K": 66, "100 K": 65, "200 K": 58, "298 K": 44, "600 K": -36, "1000 K": -197}, "vibrational_entropy_J_per_K_mol_atoms": {"50 K": 0.6, "100 K": 3.2, "200 K": 10.4, "298 K": 17.3, "600 K": 32.4, "1000 K": 44.6}, "isochoric_heat_capacity_J_per_K_mol_atoms": {"50 K": 1.7, "100 K": 6.4, "200 K": 14.9, "298 K": 19.2, "600 K": 23.3, "1000 K": 24.3}, "isochoric_specific_heat_at_298_K_J_per_g_K": 0.633, "mean_on_site_force_constant_N_per_m": {"Co": 146, "Sc": 276, "O": 187}, "rms_displacement_along_one_axis_at_298_K_Å": {"Co": 0.072, "Sc": 0.068, "O": 0.071}, "rms_displacement_along_one_axis_at_0_K_Å": {"Co": 0.041, "Sc": 0.041, "O": 0.053}}, "ground_state": {"method": "r²SCAN+U", "program": "dft", "energy_above_hull_meV_per_atom": 35, "magnetic_order": "antiferromagnetic"}, "notes_on_the_results": {"notes": ["The zone's boundary is listed only where a wave doubles the cell. The softest mode there has 55% of its kinetic energy on Sc, 26% on O and 19% on Co, and moves the atoms mostly across the wavevector. Sc moves furthest.", "The forces are those of its calculated antiferromagnetic order at 0 K."]}, "run_times": {"this_property": ["r²SCAN+U single point (28 atoms, 32 k-points, spin-polarised): 46 s on 4 vCPUs (AMD EPYC).", "r²SCAN+U single point, 65 runs (spin-polarised): from 23 s to 73 s (both of those: 28 atoms, 32 k-points) on 16 vCPUs, summing to 50 min.", "PBEsol+U single point, 2 runs (28 atoms, 36 k-points, spin-polarised): 21 to 24 s each on 4 vCPUs (AMD EPYC).", "PBEsol+U single point (28 atoms, 108 k-points, spin-polarised): 20 s on 16 vCPUs (AMD EPYC).", "PBEsol+U search for the lowest filling of the orbitals (28 atoms, 8 k-points, spin-polarised, light settings): 56 s on 4 vCPUs (AMD EPYC).", "PBEsol+U relaxation (28 atoms, 36 k-points, spin-polarised, 5 steps): 19 s on 16 vCPUs (AMD EPYC).", "PBEsol+U single point with band energies, 3 runs (28 atoms, 108 k-points, spin-polarised): from 21 s (bands at 11 k-points) to 36 s (bands at 67 k-points) on 16 vCPUs (AMD EPYC), summing to 80 s.", "PBEsol+U DFPT permittivity and Born charges with their ground state (28 atoms, 75 k-points, further k-points of its own for the field's response, spin-polarised): 2.2 min on 16 vCPUs (AMD EPYC).", "phonopy, phonon spectrum and thermal properties from given force constants (14 atoms): 12 s on 4 vCPUs (Intel Xeon).", "phonopy, phonon density of states from given force constants (14 atoms): 6 s on 4 vCPUs (Intel Xeon).", "phonopy, phonon dispersion from given force constants (14 atoms): 2 s on 4 vCPUs (Intel Xeon).", "Together these used 15 vCPU-hours."]}}